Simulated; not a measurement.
{"formula": "SrZrGe2O7", "space_group": "C2", "property": "Seebeck coefficient against doping and temperature", "of": {"carriers": "electrons"}, "method": {"name": "Boltzmann equation at a constant relaxation time, on r²SCAN's bands with spin–orbit coupling", "program": "The DFT code and BoltzTraP2 26.3.1", "known_error": "In our only tests with gaps over 1 eV in r²SCAN, on three oxides and TiCoSb, whose gaps reach 2.2 eV, it fell short of all 14 measured coefficients, typically by a third."}, "notes": ["BoltzTraP2 interpolated the bands from 186 k-points that symmetry leaves distinct, and misses further points near the edges by about 1 meV.", "Each mass is that of one parabolic band with as many electrons and the same conductivity or Seebeck coefficient.", "The values without an axis are for grains of all orientations side by side. In so low a symmetry the axes are the conductivity's principal ones, which are found anew at each doping and temperature.", "While one sign of carrier conducts, the coefficient depends on how the relaxation time changes with energy, and not on its length. The second set of values has scattering in proportion to the density of states, which in doped crystals missed measurements by more, nearly always falling short, and sometimes had the wrong sign.", "The highest power factor is sought among the dopings of 10¹⁷ to 10²¹ per cm³ that give the coefficient the carriers' own sign, and leave the Fermi level within 0.5 eV of the gap.", "Doping only moves the Fermi level in the static crystal's bands, which is crude at 10²¹ per cm³. Phonon drag and polarons are left out, and whether the crystal can be so doped or so heated isn't calculated.", "The remaining notes are on the crystal's structure and ground state.", "The gap in r²SCAN is typically 20 to 30% too narrow, by our tests."], "caution": "Some of these results are doubtful; see the notes after them.", "values": {"net_doping_per_cm3": [1e+18, 1e+19, 1e+20, 1e+21], "seebeck_coefficient_microvolt_per_K": {"300 K": [-403, -213, -69, null], "600 K": [-494, -299, -126, -42], "900 K": [-552, -355, -172, -64]}, "seebeck_coefficient_with_scattering_by_density_of_states_microvolt_per_K": {"300 K": [-352, -167, -40, null], "600 K": [-441, -247, -80, 45], "900 K": [-492, -296, -114, 28]}, "seebeck_coefficient_by_axis_microvolt_per_K": {"best conducting": {"300 K": [-404, -214, -70, null], "600 K": [-497, -302, -129, -50], "900 K": [-557, -360, -178, -73]}, "second": {"300 K": [-403, -213, -69, null], "600 K": [-495, -300, -127, -54], "900 K": [-554, -357, -176, -74]}, "third": {"300 K": [-402, -211, -67, null], "600 K": [-490, -295, -119, -3], "900 K": [-541, -344, -158, -23]}}, "conductivity_over_relaxation_time_1e18_per_ohm_m_s": {"300 K": [0.055, 0.55, 5.0, null], "600 K": [0.052, 0.51, 4.8, 25], "900 K": [0.047, 0.46, 4.3, 22]}, "conductivity_over_relaxation_time_by_axis_1e18_per_ohm_m_s": {"best conducting": {"300 K": [0.061, 0.61, 5.7, null], "600 K": [0.058, 0.58, 5.5, 33], "900 K": [0.053, 0.53, 5.0, 28]}, "second": {"300 K": [0.057, 0.56, 5.2, null], "600 K": [0.053, 0.53, 4.9, 28], "900 K": [0.048, 0.48, 4.5, 25]}, "third": {"300 K": [0.048, 0.47, 4.2, null], "600 K": [0.044, 0.44, 4.0, 14], "900 K": [0.038, 0.38, 3.4, 13]}}, "fermi_level_above_the_conduction_band_bottom_eV": {"300 K": [-0.06, 0.01, 0.15, null], "600 K": [-0.17, -0.04, 0.13, 0.48], "900 K": [-0.31, -0.12, 0.09, 0.42]}, "conductivity_mass_in_electron_masses": {"300 K": [0.51, 0.52, 0.56, null], "600 K": [0.54, 0.55, 0.59, 1.1], "900 K": [0.6, 0.61, 0.66, 1.3]}, "seebeck_mass_in_electron_masses": {"300 K": [0.5, 0.5, 0.51, null], "600 K": [0.5, 0.51, 0.51, 0.71], "900 K": [0.52, 0.52, 0.54, 0.72]}, "highest_power_factor_over_relaxation_time_1e10_W_per_m_K2_s": {"300 K": 2.9, "600 K": 7.6, "900 K": 13}, "doping_at_that_power_factor_per_cm3": {"300 K": 3e+19, "600 K": 8e+19, "900 K": 1e+20}, "seebeck_coefficient_at_that_power_factor_microvolt_per_K": {"300 K": -138, "600 K": -140, "900 K": -146}, "gap_of_these_bands_eV": 4.67}, "structure": {"cell": {"a": 7.211, "b": 8.888, "c": 4.859, "beta": 100.09}, "sites": [["Sr", "2a", 0, 0, 0], ["Zr", "2a", 0, 0.5952, 0], ["Ge", "4c", 0.2166, 0.2725, 0.4275], ["O", "2b", 0, 0.1961, 0.5], ["O", "4c", 0.1225, 0.7788, 0.2642], ["O", "4c", 0.1776, 0.4395, 0.2353], ["O", "4c", 0.2182, 0.6301, 0.7848]], "relaxed_in": "r²SCAN", "starting_structure": "a calculated one from the Open Quantum Materials Database"}, "ground_state": {"method": "r²SCAN", "program": "dft", "energy_above_hull_meV_per_atom": 12, "magnetic_order": "none"}, "notes_on_the_results": {"notes": ["The bands have a gap of 4.67 eV, against a gap of 4.67 eV without spin–orbit coupling.", "Within 0.3 eV of their bottom, the conduction bands have minima at Γ (one valley).", "A null Seebeck coefficient at one doping is where the Fermi level would lie over 0.5 eV beyond the gap, which wasn't calculated."]}, "run_times": {"this_property": ["r²SCAN+SOC single point with band energies, 3 runs (11 atoms, 64 k-points): from 16 s (bands at 89 k-points) to 27 s (bands at 81 k-points) on 16 vCPUs (AMD EPYC), summing to 59 s.", "BoltzTraP2, band interpolation and Boltzmann transport (11 atoms, 22 bands, 186 irreducible k-points): 11 s on 4 vCPUs (AMD EPYC).", "BoltzTraP2, band interpolation and search for valleys (11 atoms, 22 bands, 186 irreducible k-points): 4 s on 4 vCPUs (AMD EPYC).", "Together these used 17 vCPU-minutes."]}}